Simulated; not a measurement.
{"formula": "LaCdAsO", "space_group": "P4/nmm", "property": "Bader charges", "method": {"name": "r²SCAN, with Bader's analysis of the density", "program": "our DFT code", "known_error": "In our tests on over 100 crystals, our DFT code's and VASP's mean charges of an element differed by 0.01 e in the median, and by about 0.3 e at most, in perchlorates, where our DFT code's match a calculation with all the electrons."}, "notes": ["A Bader charge is not an oxidation state: in a salt it's usually smaller, and in an alloy it also counts how the atoms share the space.", "Our own script averages the atoms' charges, and gives any maximum of the density on a bond between two like atoms of a non-metal or metalloid to those atoms.", "The remaining notes are on the crystal's structure and ground state.", "The gap in r²SCAN is typically 20 to 30% too narrow, by our tests."], "structure": {"origin_choice": 2, "cell": {"a": 4.229, "c": 9.303}, "sites": [["La", "2c", 0.25, 0.25, 0.3758], ["Cd", "2a", 0.75, 0.25, 0], ["As", "2c", 0.25, 0.25, 0.8095], ["O", "2b", 0.75, 0.25, 0.5]], "relaxed_in": "r²SCAN", "starting_structure": "a calculated one, made by putting other elements into a structure from the Materials Project or the Crystallography Open Database and relaxing it with the learned potential PET-OMat"}, "values": {"mean_charges_e": {"La": 2.03, "Cd": 0.42, "As": -1.1, "O": -1.36}, "mean_basin_volumes_Å3": {"La": 20.4, "Cd": 19.5, "As": 29.5, "O": 13.8}}, "ground_state": {"method": "r²SCAN", "program": "our DFT code", "energy_above_hull_meV_per_atom": 0, "magnetic_order": "none"}, "run_times": {"this_property": ["Our DFT code, r²SCAN single point with Bader charges (8 atoms, 256 k-points): 9 s on 4 vCPUs (AMD EPYC)."]}}